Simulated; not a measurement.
{"film": "Mo5Si3", "face": "Mo₅Si₃(110)", "precursor": "MoO2Br2", "co_reactants": ["SiCl4", "H2"], "about": "A calculated cycle of thermal atomic layer deposition (ALD), in growth on one face of the film itself, so it says nothing of nucleation on another material. Its values are calculated, and use a measurement only where they say so. The precursor and the process may never have been tried, and volatility wasn't calculated. * marks an adsorbed species, (g) a gas and (s) a solid. Formulas show which atoms are joined, and no multiple bonds.", "caveat": "In rev-vdW-DF2's tests of this slab with Cl, CO and an adatom, a finer k-mesh than the energies' moved an energy of adsorption by up to 0.01 eV (0.7%), a wider cell (where the site was the same) by 0.010 eV (0.5%), and more held layers by 0.11 eV (5.8%), where the percentages are of those energies' mean size.", "series": ["Thermal ALD on Mo₅Si₃(110) with SiCl4 and then H2, in which the metal's precursor changes", "Thermal ALD on Mo₅Si₃(110) from MoO2Br2, in which the co-reactant changes", "Thermal ALD from MoO2Br2 and SiCl4 and then H2, in which the film or its face changes"], "conditions": "MoO2Br2 at 10 Pa for 2 s, then SiCl4 at 100 Pa for 10 s, then H2 at 100 Pa for 10 s, each followed by 5 s in vacuum.", "method": {"slab": "The slab was cut from the crystal at rev-vdW-DF2's lattice (a = 9.661, c = 4.905 Å), and is 6.8 Å thick, with its lowest 39% of atoms held and Si outermost. In rev-vdW-DF2 it had the lowest surface energy of 18 endings of 3 low-index faces that aren't polar, each in its smallest cell, at chemical potentials midway between those of the film's equilibria with its two neighbouring solids.", "dft": "Plane-wave PAW DFT in our DFT code. Each adsorbed fragment and each step was calculated alone on a slab about 11 to 14 Å wide. Learned potentials proposed poses and paths, and rev-vdW-DF2 gave the structures and the adsorbates' harmonic vibrations. r²SCAN+rVV10, optB88-vdW and RPBE are single points on those. optB88-vdW is close kin to rev-vdW-DF2, so their agreement shows little. RPBE has no dispersion, and can leave a molecule unbound on those structures, which acts as a false barrier to its landing, so its kinetics means little for bulky precursors.", "network": "The steps were listed by rule: the loss of each ligand, the scissions of small fragments, chosen transfers of H and of ligands, and the ways to volatile products. A step outside that list may be faster. A metal complex or silane that any of our cycles doses is taken only in the pose in which it lands, even where a step makes it on the face. Some have a form that is lower by 0.2 to about 2 eV, so such a step can be far too slow.", "rates": "Harmonic transition-state theory, on the adsorbates' own modes less a saddle's lowest, with those under 50 cm⁻¹ raised to that, and ideal gases with their full entropy. There's no tunnelling, and equivalent paths count once. Diffusion and a molecule's landing in its adsorbed state are assumed to have no barrier. An atom joins or leaves a solid, with no barrier, as a bare adatom. On a flat face a lone one usually lies well above the solid, so the last ligand may leave more easily at a real step or island. A metal atom can also do so with one of the face's O, as at a kink, and in a further run with one halogen. Either can give etching, which may or may not be real. Where DFT's layers of a compound film's own elements, or of Al or Zn, gather into islands, atoms also pass straight between those and the solids, which can speed etching as well as growth, though a step's values are a lone adatom's. Other atoms first have to leave theirs.", "simulation": "Our own mean-field rate equations, with 15 sites a nm² and nothing fitted to measurements, ran from the clean face for up to 100 cycles. Residues can go on building up for thousands, so even a growth that isn't marked as still changing may later fall, or stop. By-products never return, one with a metal, Si or B but no C or H leaves no faster than its vapour pressure in that functional allows (where it isn't also a reactant, and the calculated solids and 100 Pa of O2 can make it up; RPBE's is often many powers of ten above the others', and can give false etching), and the face keeps its structure. In a cycle, residues stay on top and block the face, and a solid that their chemical potentials favour is only noted. The precursor was also run by itself, on the steps that all its cycles on this face share, and once more with its metal's carbides, nitrides, oxides and phosphides free to grow and one atomic layer of the film within reach. Any carbon of its own can also become graphite, with no barrier, in a third such run, and in no other. In those three its own O, and its N except on a nitride, are crowded as its other fragments are. No other solid has a surface of its own, so the model can miss the growth of an oxide that ends a real window. The cycles ended sooner only where they repeated exactly, or were very slow to integrate. Any others are marked as still changing if their deposit varied by over 5% plus 0.005 atoms a nm² in the last 30, unless they swing. A swing's mean can depend on the time steps. The metal and each calculated compound of the film's two elements can grow, with no barrier to nucleation or to mixing, though a bare metal atom reaches a compound only through its pure solid, and one atomic layer of the earlier film can react in each cycle, or in the whole of a reactant's run by itself. Many windows rest on that depth. Si or B that nothing takes up stays adsorbed, so its dose limits itself by assumption. Bare foreign adatoms that are under 1e-20 a site name no solid, unless the face also holds islands of them, or bare carbon chains.", "crowding": "A fragment's binding weakens as in DFT's layers of it, or of one with the same two or more atoms other than H, and steeply beyond the densest, which a small cell can make too sharp for a large ligand. Any other, and NH3, is raised by the layer's spreading pressure times its van der Waals footprint, and if it's volatile by at most its binding. Any attraction in DFT's layers is left out, unless single atoms gather into islands. A gas with a calculated vapour pressure counts as volatile above 1e-4 Pa, a sharp switch that can itself start or stop the growth. Only this cycle's own layers lend their curves, so another cycle on this face may crowd the same fragment differently. A molecule that may lie on top of the layer takes almost no room, so one that evaporates slowly can pile up past a layer. A metal complex's saddle is raised as its reactants are, and any other by the mean of its two sides. There are no hydrogen bonds between unlike species, so NH3 and H2O are hindered too much. In 5678 of our rev-vdW-DF2 calculations of a fragment or a saddle in a layer of another, made after this rule was chosen, the mean rise was 0.52 eV, and 0.80 eV by this rule, whose mean error was 0.50 eV (77% of the rises' mean size). 40% of those layers were of O, CO, Cl or F, and 75% on pure metals. A full layer can jam, since a step's products need their whole size in it, which can give a false lack of growth. Growth can be very sensitive to those sizes: making one residue 7% smaller cut one cycle's a hundredfold, and giving fragments that differ only in H their own sizes, in place of one, moved some onsets by over 200 K, in several functionals alike. The model also assumes that H crowds only H, that bare metal atoms crowd only each other, that a co-reactant's own O, N, halogen, Si, B, Al or Zn species crowd only each other (but for O beside a halide or oxide precursor), and that all the rest crowd each other. In DFT's layers those groups do crowd each other. The assumption stands in for a real layer's defects and for reactions on top of it, so the groups' amounts can add up to more than a real face holds. One further run has a single group."}, "checks_against_measurements": ["This model missed our pass mark against published processes (70% of each outcome right, and temperatures within 50 K, better than guessing their median and 75% in order). So did an earlier version, whose cases guided its changes. It ran at its own doses, on flat faces, and is fitted to no case, but wasn't built blind to any. Growth counted, self-limited or not, at any temperature that the paper tried, unless one foreign solid stayed favoured. The figures are rev-vdW-DF2's. Its new cases are too few for a pass. Of 6 processes that grew the metal, it grew it in 3, but all of those are just old cases with one more dose. In 6 that grew an oxide or a nitride, it grew no metal, but nothing else either. For 7 precursors, its temperatures of decomposition were a mean 219 K from the published ones (42% of the absolute temperature; +162 K with its sign), or 120 K (23%; +40 K) if their carbon can become graphite, against 85 K for guessing their median. Many of the published ones are only upper bounds, and one is disputed. On the old cases, which are no test of the changes, it grew the metal in 19 of the 24 that did (RPBE in 4, and rev-vdW-DF2 in 2 if every adsorbate crowds every other), and wrongly in 3 of the 11 that didn't. It was off by 78 K (16%; +58 K) in 18 lowest reported temperatures of growth, against 47 K for guessing, and by 267 K (50%; +255 K) in 8 of decomposition, or 126 K (24%; +37 K) with graphite, against 86 K. Temperatures outside 50 to 650 °C count as those ends, and without graphite 9 of the 15 precursors didn't decompose below 650 °C. Most of the processes that grew the metal burn the ligands of Ru, Rh or Ir, and none confirms the model's growth from a chloride, or of a silicide or an aluminide.", "The model also missed our pass mark on published processes for Co, Cu, Ni, Pt, W and four nitrides, with no silicide or aluminide among them. They were listed beforehand, but the model was then changed after runs on closely related cycles, and a few weren't calculated. In rev-vdW-DF2 it grew the metal in 13 of 15 that did (7 if every adsorbate crowds every other, and 4 in RPBE), though two of those were only a Cu precursor's own decomposition. The count stayed at 13 until more of nitrogen's steps were added, which made it 14, but that came after these results had been seen, so the gain is no test. It grew the metal in just 2 of 12 more that had been set aside as poorer tests. It grew a conducting nitride in 2 of 10 that did, and only from 450 °C. Of 28 that gave an oxide, another nitride or nothing, it wrongly grew the conductor in 11 (4 with that crowding), and nothing in 14. With O₂ or O₃ as the only co-reactant, all 12 processes of Co, Cu, Ni and W really gave oxides, but it gave the metal in 7. It was off by a mean 122 K (23% of the absolute temperature; +89 K with its sign) in 11 lowest reported temperatures of growth, most of all on the nitrides, against 79 K for guessing their median. In 11 temperatures of decomposition, many only bounds and none on Cu or Ni, it was off by 264 K (51%; +264 K), or 135 K (26%; +84 K) with graphite, against 66 K. Those figures count as 650 °C the 2 that didn't grow below that, and the 7 that didn't decompose (1 with graphite).", "Against the tabulated enthalpies of 26 whole reactions of 12 precursors (halides, carbonyls and RuO₄), for each molecule of precursor, the mean absolute error was 1.57 eV (47% of the mean size) in rev-vdW-DF2, 1.59 (47%) in r²SCAN+rVV10, 1.94 (57%) in optB88-vdW and 1.76 (52%) in RPBE. Every one was too far uphill in every method, so the methods' spread doesn't show this error. VASP repeated three of them in all but RPBE, and was a further 0.05 to 0.36 eV uphill (2% to 13% of the error). In rev-vdW-DF2, 93 differences between them of over 0.3 eV (5.1 on average) were 15% off, and 95% had the right sign. So rev-vdW-DF2 missed our pass mark (0.5 eV and 15%). For 3 that burn two precursors' ligands, the mean absolute error was 5.53 eV (8.9% of the mean size) in rev-vdW-DF2, 4.46 (7.1%) in r²SCAN+rVV10, 5.67 (9.1%) in optB88-vdW and 4.88 (7.8%) in RPBE. So rev-vdW-DF2 missed our pass mark (the same).", "Against 15 barriers of small molecules on Ru, Rh, Ir and NiAl, derived from measurements (three are those of functionals that match molecular beams, one of them RPBE), the mean absolute error was 0.41 eV (46% of the mean size) in rev-vdW-DF2, 0.50 (55%) in r²SCAN+rVV10, 0.35 (39%) in optB88-vdW and 0.16 (18%) in RPBE. On average rev-vdW-DF2 put the 7 from the gas 0.56 eV (77%) too low, the 5 splittings on the surface 0.29 eV (31%) too low and the 3 recombinations 0.28 eV (22%) too high. In rev-vdW-DF2, 29 differences between them of over 0.2 eV (0.87 on average) were 58% off, and 86% had the right sign. So rev-vdW-DF2 missed our pass mark (0.2 eV and 25%, with differences under 50% off and 85% right in sign). RPBE met it. Trends between faces are barely tested. No measured case had a halogen, a precursor or a large ligand, or was on Mo or a silicide.", "Against 9 binding energies of H, O and small molecules on Ru, Rh and Ir, derived from measurements, the mean absolute error was 0.33 eV (29% of the mean size) in rev-vdW-DF2, 0.49 (43%) in r²SCAN+rVV10, 0.33 (29%) in optB88-vdW and 0.29 (25%) in RPBE. In rev-vdW-DF2, all of them were too strong. RPBE's error is mostly that of NH₃ and two alkanes, which it binds too weakly or not at all. In rev-vdW-DF2, 7 differences between them of over 0.2 eV (0.61 on average) were 25% off, and 100% had the right sign. So rev-vdW-DF2 missed our pass mark (0.2 eV and 25%, with differences under 50% off and 85% right in sign). Trends between faces are barely tested. No measured case had a halogen, a precursor or a large ligand, or was on Mo or a compound."], "this_network": {"fragments": 77, "steps": {"with a saddle": 111, "with no saddle on their lowest proposed path": 7, "with an estimated top": 7, "dropped, since a fragment of theirs falls apart by itself": 2}, "layers": 10}, "how_steps_are_given": "Each functional's list is the reaction energy and the barrier (electronic, in eV), and log10 of the rate constant per second at 200, 300 and 400 °C. All are for the bare face, and count from reactants that lie apart, so crowding changes them. A rate is the constant times each reactant's coverage, and a landing's is for one site at its dose's pressure. The bonds and the prefactor are rev-vdW-DF2's, and the prefactor goes with the electronic barrier at 300 °C. The lists of fastest steps rank only scissions, chosen transfers and desorption, and not additions or most other reverse steps, which may be faster.", "cycle": {"simulation": "rev-vdW-DF2's at 575 °C", "outcome": "self-limited growth, off the film's composition, with solid SiO2 favoured", "its last cycle's balance for each Mo atom, to two figures, without traces but with side reactions, which an endless supply of gas can make huge": "3.2 MoO2Br2(g) + 5 SiCl4(g) + 9.3 H2(g) → 0.32 Mo3Si(s) + 1.7 MoOBr3(g) + 0.22 MoO2Cl2(g) + 0.31 MoOBr2(g) + 0.26 SiBr2(g) + 1.2 SiCl2(g) + 0.087 Br2(g) + 3.2 SiO(g) + 17 HCl(g) + 0.74 H2O(g) + 0.092 Br(g)", "route": "One closed route along that cycle's net flows, for one unit of Mo3Si. Others run beside it, so its net reaction needn't be the balance.", "net": {"reaction": "9 MoO2Br2(g) + 13 SiCl4(g) + 26 H2(g) → Mo3Si(s) + 6 MoOBr3(g) + 12 SiO(g) + 52 HCl(g)", "electronic energy, and free energy at 200, 300 and 400 °C with each gas at 1 bar, in eV": {"rev-vdW-DF2": [56.84, 38.45, 34.68, 30.97], "r²SCAN+rVV10": [62.28, 43.89, 40.12, 36.4], "optB88-vdW": [58.47, 40.08, 36.31, 32.59], "RPBE": [53.18, 34.78, 31.02, 27.3]}, "agreement": "The functionals agree on the sign at 300 °C, where they differ by up to 9.10 eV, or 26% of its mean size.", "by_other_methods": {"about": "Enthalpy at 298 K, partly from measurement. The gases and the solid's free atoms are in each method, in Gaussians, with rev-vdW-DF2's vibrations. The atoms condense by their elements' measured enthalpies of sublimation (CRC Handbook, 2000), and a compound forms from its elements in rev-vdW-DF2. It has no spin–orbit coupling, whose lowering of a heavy atom would put deposition further downhill. No rate or simulation uses it. Against the tabulated enthalpies of 12 reductions of gaseous halides and oxides by H₂, the mean absolute error was 0.46 eV (20% of the mean size) in ωB97M-V, 0.55 (23%) in ωB97M(2) and 0.35 (15%) in CCSD(T). So ωB97M-V missed our pass mark (0.5 eV and 15%). On the 26 reactions by which the slabs' methods were checked, the mean absolute error was 0.72 eV (21% of the mean size) in ωB97M-V, 0.85 (25%) in ωB97M(2) and 0.32 (9.4%) in CCSD(T). On the 3 that burn ligands, the mean absolute error was 1.68 eV (2.7% of the mean size) in ωB97M-V, 1.68 (2.7%) in ωB97M(2) and 0.32 (2.1%) in CCSD(T) (on the 1 that gave a value). No scored case had Rh or Ir.", "enthalpy_at_25_°C_eV": {"CCSD(T)": 52.02, "ωB97M-V": 49.78, "ωB97M(2)": 53.54}}}, "doses": [{"dose": "MoO2Br2", "sum": "9 MoO2Br2(g) → 3 Mo(s) + 6 MoOBr3(g) + 12 O*", "steps": [{"step": "MoO2Br2(g) → MoO2Br2*", "times": "9", "rev-vdW-DF2": [-2.96, 0.0, 3.7, 3.6, 3.6], "r²SCAN+rVV10": [-3.33, 0.0, 3.7, 3.6, 3.6], "optB88-vdW": [-2.85, 0.0, 3.7, 3.6, 3.6], "RPBE": [-0.96, 0.0, 3.7, 3.6, 3.6]}, {"step": "MoO2Br2* → MoOBr2* + O*", "times": "6", "rev-vdW-DF2": [-1.03, 0.4, 9.0, 9.7, 10.2], "r²SCAN+rVV10": [-1.1, 0.45, 8.5, 9.3, 9.9], "optB88-vdW": [-1.04, 0.39, 9.1, 9.8, 10.3], "RPBE": [-1.03, 0.4, 9.0, 9.7, 10.3], "bonds_at_the_saddle": "Mo–O 2.38 Å", "log10_prefactor": 13.2}, {"step": "MoO2Br2* → MoO2Br* + Br*, with no saddle by assumption", "times": "3", "note": "Many starts of MoO2Br2* fell apart as they relaxed on the learned potential PET-MAD, so the simulation lets it split and rejoin with no saddle, beside any path that has one. DFT didn't test that.", "reaction_energy_eV": {"rev-vdW-DF2": -0.78, "r²SCAN+rVV10": -0.75, "optB88-vdW": -0.81, "RPBE": -0.83}}, {"step": "MoOBr2* → MoBr2* + O*", "times": "6", "rev-vdW-DF2": [-0.73, 0.19, 11.3, 11.6, 11.9], "r²SCAN+rVV10": [-0.8, 0.26, 10.6, 11.0, 11.4], "optB88-vdW": [-0.74, 0.13, 12.0, 12.2, 12.4], "RPBE": [-0.67, 0.0, 13.0, 13.1, 13.1], "bonds_at_the_saddle": "Mo–O 2.79 Å", "log10_prefactor": 13.3}, {"step": "MoO2Br* → MoO2* + Br*", "times": "3", "note": "Its lowest proposed path only rose, with no saddle, so the barrier is a lower bound for that path.", "rev-vdW-DF2": [0.05, 0.4, 8.8, 9.6, 10.1], "r²SCAN+rVV10": [0.11, 0.46, 8.2, 9.0, 9.6], "optB88-vdW": [0.01, 0.35, 9.3, 10.0, 10.5], "RPBE": [-0.24, 0.04, 12.6, 12.7, 12.8], "log10_prefactor": 13.0}, {"step": "MoBr2* + Br* → MoBr3*", "times": "6", "rev-vdW-DF2": [0.35, 0.81, 3.9, 5.4, 6.5], "r²SCAN+rVV10": [0.41, 0.87, 3.4, 5.0, 6.1], "optB88-vdW": [0.33, 0.82, 3.9, 5.4, 6.5], "RPBE": [0.2, 0.7, 5.2, 6.4, 7.4], "bonds_at_the_saddle": "Mo–Br 4.01 Å", "log10_prefactor": 12.6}, {"step": "MoO2* → MoO* + O*", "times": "3", "rev-vdW-DF2": [-0.22, 0.32, 9.1, 9.7, 10.2], "r²SCAN+rVV10": [-0.25, 0.36, 8.7, 9.4, 9.9], "optB88-vdW": [-0.22, 0.32, 9.2, 9.8, 10.2], "RPBE": [-0.27, 0.22, 10.2, 10.6, 10.9], "bonds_at_the_saddle": "Mo–O 3.18 Å", "log10_prefactor": 12.6}, {"step": "MoO* → Mo(s) + O*, as at a kink, with no saddle by assumption", "times": "3", "reaction_energy_eV": {"rev-vdW-DF2": -1.42, "r²SCAN+rVV10": -1.5, "optB88-vdW": -1.4, "RPBE": -0.92}}, {"step": "MoBr3* + O* → MoOBr3*", "times": "6", "rev-vdW-DF2": [1.25, 1.5, -3.1, -0.3, 1.7], "r²SCAN+rVV10": [1.34, 1.59, -4.1, -1.1, 0.9], "optB88-vdW": [1.25, 1.51, -3.2, -0.4, 1.6], "RPBE": [1.19, 1.48, -2.9, -0.1, 1.8], "bonds_at_the_saddle": "Mo–O 2.30 Å", "log10_prefactor": 12.9}, {"step": "MoOBr3* → MoOBr3(g)", "times": "6", "rev-vdW-DF2": [3.66, 3.66, -18.3, -11.7, -7.1], "r²SCAN+rVV10": [3.82, 3.82, -20.0, -13.1, -8.3], "optB88-vdW": [3.55, 3.55, -17.1, -10.7, -6.2], "RPBE": [1.78, 1.78, 1.7, 4.8, 7.0], "log10_prefactor": 20.5}]}, {"dose": "SiCl4", "sum": "3 Mo(s) + 13 SiCl4(g) + 12 O* → Mo3Si(s) + 12 SiO(g) + 52 Cl*", "steps": [{"step": "SiCl4(g) → SiCl4*", "times": "13", "rev-vdW-DF2": [-0.4, 0.0, 4.8, 4.8, 4.7], "r²SCAN+rVV10": [-0.43, 0.0, 4.8, 4.8, 4.7], "optB88-vdW": [-0.51, 0.0, 4.8, 4.8, 4.7], "RPBE": [0.22, 0.22, -0.9, -0.2, 0.3]}, {"step": "SiCl4* → SiCl3* + Cl*", "times": "13", "rev-vdW-DF2": [-1.62, 0.53, 6.7, 7.7, 8.4], "r²SCAN+rVV10": [-1.55, 0.66, 5.3, 6.6, 7.4], "optB88-vdW": [-1.54, 0.58, 6.2, 7.2, 8.0], "RPBE": [-0.87, 0.86, 3.2, 4.8, 5.9], "bonds_at_the_saddle": "Si–Cl 2.23 Å", "log10_prefactor": 12.3}, {"step": "SiCl3* → SiCl2* + Cl*", "times": "13", "rev-vdW-DF2": [-0.82, 0.31, 9.6, 10.2, 10.6], "r²SCAN+rVV10": [-0.86, 0.33, 9.4, 10.0, 10.5], "optB88-vdW": [-0.83, 0.32, 9.5, 10.1, 10.5], "RPBE": [-0.8, 0.19, 10.9, 11.2, 11.5], "bonds_at_the_saddle": "Si–Cl 2.43 Å", "log10_prefactor": 12.9}, {"step": "SiCl2* → SiCl* + Cl*", "times": "13", "rev-vdW-DF2": [-0.33, 0.77, 4.4, 5.8, 6.8], "r²SCAN+rVV10": [-0.36, 0.87, 3.3, 4.9, 6.1], "optB88-vdW": [-0.3, 0.8, 4.1, 5.6, 6.6], "RPBE": [-0.22, 0.88, 3.2, 4.8, 6.0], "bonds_at_the_saddle": "Si–Cl 3.04 Å", "log10_prefactor": 12.6}, {"step": "SiCl* → Cl* + Si*", "times": "13", "rev-vdW-DF2": [-0.14, 0.93, 2.8, 4.6, 5.8], "r²SCAN+rVV10": [-0.13, 1.09, 1.2, 3.2, 4.6], "optB88-vdW": [-0.09, 0.94, 2.7, 4.5, 5.7], "RPBE": [0.01, 0.93, 2.9, 4.6, 5.8], "bonds_at_the_saddle": "Si–Cl 2.17 Å", "log10_prefactor": 12.8}, {"step": "3 Mo(s) + Si* → Mo3Si(s)", "reaction_energy_eV": {"rev-vdW-DF2": -1.43, "r²SCAN+rVV10": -1.61, "optB88-vdW": -1.33, "RPBE": -1.43}}, {"step": "Si* + O* → SiO*", "times": "12", "rev-vdW-DF2": [0.19, 0.59, 6.7, 7.8, 8.6], "r²SCAN+rVV10": [0.29, 0.74, 5.2, 6.5, 7.5], "optB88-vdW": [0.12, 0.58, 6.9, 8.0, 8.7], "RPBE": [0.26, 0.59, 6.8, 7.8, 8.6], "bonds_at_the_saddle": "O–Si 2.30 Å", "log10_prefactor": 13.0}, {"step": "SiO* → SiO(g)", "times": "12", "rev-vdW-DF2": [2.32, 2.32, -7.3, -3.2, -0.3], "r²SCAN+rVV10": [2.62, 2.62, -10.6, -5.8, -2.6], "optB88-vdW": [2.24, 2.24, -6.5, -2.5, 0.3], "RPBE": [1.66, 1.66, -0.3, 2.6, 4.7], "log10_prefactor": 17.2}]}, {"dose": "H2", "sum": "26 H2(g) + 52 Cl* → 52 HCl(g)", "steps": [{"step": "H2(g) → H2*", "times": "26", "rev-vdW-DF2": [-0.06, 0.0, 5.8, 5.7, 5.7], "r²SCAN+rVV10": [-0.05, 0.0, 5.8, 5.7, 5.7], "optB88-vdW": [-0.07, 0.0, 5.8, 5.7, 5.7], "RPBE": [0.01, 0.01, 5.8, 5.7, 5.7]}, {"step": "H2* → 2 H*", "times": "26", "note": "Its top is the highest of several saddles.", "rev-vdW-DF2": [-1.01, 0.17, 9.3, 9.6, 9.8], "r²SCAN+rVV10": [-1.17, 0.12, 9.8, 10.1, 10.2], "optB88-vdW": [-0.96, 0.18, 9.2, 9.5, 9.8], "RPBE": [-0.86, 0.25, 8.5, 8.9, 9.2], "bonds_at_the_saddle": "H–H 0.76 Å", "log10_prefactor": 11.1}, {"step": "Cl* + H* → HCl*", "times": "52", "rev-vdW-DF2": [1.91, 1.99, -6.9, -3.3, -0.7], "r²SCAN+rVV10": [2.05, 2.12, -8.4, -4.5, -1.8], "optB88-vdW": [1.91, 2.0, -7.1, -3.5, -0.9], "RPBE": [1.59, 1.82, -5.1, -1.8, 0.5], "bonds_at_the_saddle": "Cl–H 1.41 Å", "log10_prefactor": 14.2}, {"step": "HCl* → HCl(g)", "times": "52", "rev-vdW-DF2": [0.24, 0.24, 11.7, 12.0, 12.2], "r²SCAN+rVV10": [0.24, 0.24, 11.7, 12.0, 12.2], "optB88-vdW": [0.28, 0.28, 11.3, 11.7, 11.9], "RPBE": [-0.02, 0.0, 13.0, 13.1, 13.1], "log10_prefactor": 14.1}]}]}, "competing_reactions": {"fastest_steps_of_each_reactant_and_ligand": {"MoO2Br2*": [{"step": "MoO2Br2* → MoO2Br* + Br*, with no saddle by assumption", "values": "as above"}, {"step": "MoO2Br2* → MoOBr2* + O*", "values": "as above"}, {"step": "MoO2Br2* → MoO2Br* + Br*", "rev-vdW-DF2": [-0.78, 0.52, 8.1, 9.0, 9.7], "r²SCAN+rVV10": [-0.75, 0.62, 7.1, 8.2, 9.0], "optB88-vdW": [-0.81, 0.42, 9.2, 10.0, 10.5], "RPBE": [-0.83, 0.14, 12.1, 12.4, 12.5], "bonds_at_the_saddle": "Mo–Br 3.34 Å", "log10_prefactor": 13.6}, {"step": "MoO2Br2* → MoO2Br2(g)", "rev-vdW-DF2": [2.96, 2.96, -11.6, -6.2, -2.5], "r²SCAN+rVV10": [3.33, 3.33, -15.6, -9.6, -5.4], "optB88-vdW": [2.85, 2.85, -10.4, -5.3, -1.7], "RPBE": [0.96, 0.96, 9.7, 11.3, 12.4], "log10_prefactor": 19.7}], "SiCl4*": [{"step": "SiCl4* → SiCl4(g)", "rev-vdW-DF2": [0.4, 0.4, 12.0, 12.6, 12.9], "r²SCAN+rVV10": [0.43, 0.43, 11.8, 12.3, 12.7], "optB88-vdW": [0.51, 0.51, 10.8, 11.6, 12.1], "RPBE": [-0.22, 0.0, 13.0, 13.1, 13.1], "log10_prefactor": 16.1}, {"step": "SiCl4* → SiCl3* + Cl*", "values": "as above"}], "H2*": [{"step": "H2* → H2(g)", "rev-vdW-DF2": [0.06, 0.06, 11.4, 11.4, 11.3], "r²SCAN+rVV10": [0.05, 0.05, 11.5, 11.4, 11.4], "optB88-vdW": [0.07, 0.07, 11.3, 11.2, 11.2], "RPBE": [-0.01, 0.0, 12.2, 12.0, 11.8], "log10_prefactor": 11.9}, {"step": "H2* → 2 H*", "values": "as above"}, {"step": "H2* + O* → OH* + H*", "note": "Its top is the highest of several saddles.", "rev-vdW-DF2": [-0.3, 0.9, 0.1, 1.7, 2.8], "r²SCAN+rVV10": [-0.42, 0.84, 0.8, 2.2, 3.2], "optB88-vdW": [-0.24, 0.99, -0.8, 0.9, 2.1], "RPBE": [-0.28, 1.06, -1.6, 0.3, 1.6], "bonds_at_the_saddle": "H–H 1.13 Å, H–O 1.17 Å", "log10_prefactor": 9.6}]}, "the_precursor_alone": {"about": "One dose and purge of the precursor on the clean face at 400 °C, in rev-vdW-DF2's simulation.", "gases_given_off_less_taken_up_per_nm2": {"MoO2Br2(g)": -15, "MoOBr3(g)": 9.3, "MoBr4(g)": 0.051, "SiBr2(g)": 0.049, "MoOBr2(g)": 0.0085}, "left_on_each_nm2": {"O*": 20, "SiBr2*": 0.5}, "one_of_its_routes": "1/12 Mo5Si3(s) + MoO2Br2(g) → 1/4 Mo3Si(s) + 2/3 MoOBr3(g) + 4/3 O*", "steps": [{"step": "MoO2Br2(g) → MoO2Br2*", "values": "as above"}, {"step": "MoO2Br2* → MoOBr2* + O*", "times": "2/3", "values": "as above"}, {"step": "MoO2Br2* → MoO2Br* + Br*, with no saddle by assumption", "times": "1/3", "values": "as above"}, {"step": "MoO2Br* → MoO2* + Br*", "times": "1/3", "values": "as above"}, {"step": "MoOBr2* + Br* → MoOBr3*", "times": "2/3", "rev-vdW-DF2": [0.88, 1.13, 0.8, 2.8, 4.3], "r²SCAN+rVV10": [0.96, 1.21, -0.1, 2.2, 3.8], "optB88-vdW": [0.85, 1.09, 1.2, 3.2, 4.6], "RPBE": [0.72, 0.94, 2.8, 4.5, 5.7], "bonds_at_the_saddle": "Mo–Br 3.46 Å", "log10_prefactor": 12.8}, {"step": "MoOBr3* → MoOBr3(g)", "times": "2/3", "values": "as above"}, {"step": "MoO2* → MoO* + O*", "times": "1/3", "values": "as above"}, {"step": "MoO* → Mo(s) + O*, as at a kink, with no saddle by assumption", "times": "1/3", "values": "as above"}, {"step": "3/4 Mo5Si3(s) → 5/4 Mo3Si(s) + Si*", "times": "1/5", "reaction_energy_eV": {"rev-vdW-DF2": 0.93, "r²SCAN+rVV10": 1.01, "optB88-vdW": 0.9, "RPBE": 0.94}}, {"step": "5/3 Mo(s) + Si* → 1/3 Mo5Si3(s)", "times": "1/5", "reaction_energy_eV": {"rev-vdW-DF2": -1.21, "r²SCAN+rVV10": -1.34, "optB88-vdW": -1.14, "RPBE": -1.21}}]}, "by_thermodynamics": {"about": "Each reactant's most favourable overall reaction by itself or with the film, whatever its rate, among the calculated solids and this network's gases, by rev-vdW-DF2's free energy at 300 °C.", "MoO2Br2": {"reaction": "11/8 Mo5Si3(s) + MoO2Br2(g) → 21/8 Mo3Si(s) + SiO2(s) + 1/2 SiBr4(g)", "electronic energy, and free energy at 200, 300 and 400 °C with each gas at 1 bar, in eV": {"rev-vdW-DF2": [-3.68, -2.92, -2.78, -2.64], "r²SCAN+rVV10": [-4.26, -3.5, -3.36, -3.22], "optB88-vdW": [-3.89, -3.13, -2.99, -2.85], "RPBE": [-2.57, -1.81, -1.67, -1.53]}, "agreement": "The functionals agree on the sign at 300 °C, where they differ by up to 1.69 eV, or 63% of its mean size."}, "SiCl4": "none", "H2": "none"}, "decomposition_in_the_gas": {"method": "Single points in Gaussian bases in our DFT code, on PBE0-D3(BJ) structures, for the single steps that a search with the learned potential OrbMol-v2 found likeliest. Saddles have transition-state theory's rates, and bonds that break without one a ceiling, from rejoining at every collision. The rates are for 10 Pa of the vapour in 100 Pa of N2, and are forward ones alone, so less is lost where the products rejoin. Surfaces, chains and routes of several steps aren't counted, and can be far faster. Against 5 measured rates of silanes' and aluminium alkyls' eliminations at high pressure, the rates were off by a mean factor of 18.1 in ωB97M-V, 19.8 in PBE0-D3(BJ) and 86.0 in r²SCAN-D4. As free-energy barriers, in ωB97M-V, 8 differences between them of over 0.2 eV (0.68 on average) were 29% off, and 100% had the right sign. So ωB97M-V missed our pass mark (tenfold, with differences under 50% off and 85% right in sign). No transition metal's rate was checked, nor the slowing at low pressure. These rates aren't in the simulation.", "MoO2Br2": {"fastest_at_400_°C": "MoO2Br2 → MoO2Br + Br", "log10 of a ceiling on the calculated channels' forward rate per second at 200, 300 and 400 °C": {"ωB97M-V": [-20.3, -14.4, -10.3], "PBE0-D3(BJ)": [-22.4, -16.1, -11.7], "r²SCAN-D4": [-24.1, -17.5, -12.9], "ωB97M(2)": [-22.9, -16.5, -12.0], "CCSD(T)": [-22.0, -15.8, -11.5]}}, "SiCl4": {"fastest_at_400_°C": "SiCl4 → SiCl3 + Cl", "log10 of a ceiling on the calculated channels' forward rate per second at 200, 300 and 400 °C": {"ωB97M-V": [-33.7, -25.2, -19.3], "PBE0-D3(BJ)": [-31.8, -23.6, -18.0], "r²SCAN-D4": [-31.6, -23.5, -17.9], "ωB97M(2)": [-33.3, -24.9, -19.1], "CCSD(T)": [-32.7, -24.4, -18.6]}}, "H2": {"fastest_at_400_°C": "H2 → 2 H", "log10 of a ceiling on the calculated channels' forward rate per second at 200, 300 and 400 °C": {"ωB97M-V": [-39.8, -31.6, -25.8], "PBE0-D3(BJ)": [-38.0, -30.1, -24.5], "r²SCAN-D4": [-39.4, -31.3, -25.6], "ωB97M(2)": [-39.8, -31.6, -25.8], "CCSD(T)": [-40.2, -31.9, -26.1]}}}}, "simulated_growth": {"about": "Simulated every 25 °C. Growth is the metal's atoms a nm² in the last cycle, and counts from 0.15. It's unlimited, as in chemical vapour deposition, if it's over 30 or if a dose of the precursor by itself still deposits over a quarter as much after 200 to 1,900 s of it, on the shared steps, which lack any traps or routes that this cycle's add. That deposit may then still be changing, by tenfold or more. What one reactant deposits otherwise is named at about that share, and etching is a net loss of the metal. Such rates assume an endless supply of gas. Self-limited growth needn't be saturated, since the cycle may clear the residues that stop a reactant by itself. A window is where growth is self-limited, the metal's share of the deposit is within 9 at.% of the film's, the precursor doesn't go on depositing with its residues, and no foreign solid is named. One is named only if it's favoured at the end of every dose (in unlimited growth, of the precursor's), among the elements and the incomplete set of compounds, nearly all binary, that were calculated. The face also has to hold over one atom a nm² of each of its foreign elements, even if only in whole ligands, so a solid may be favoured within a window too. Of several, the one that gains most for each of its atoms is named, though another may be more stable. All four functionals put every checked deposition from a halide, a carbonyl or RuO4 too far uphill, by about half of its enthalpy's mean size, so a lack of growth, or etching, may be false even where they agree.", "doubt": "MoOBr2 or SiO leaves as fast as its vapour pressure in the model allows at 550 to 600 °C in rev-vdW-DF2; 375 °C in r²SCAN+rVV10; 550 to 625 °C in optB88-vdW. That rate is an upper bound, and the pressure can be several powers of ten off, so any etching, onset or end of growth there is unsure. Near or below the simulated amounts of O*, DFT's layers rebuild the face or react, so their saturation is unsure, and a real face may go on reacting.", "rev-vdW-DF2": {"outcomes": {"50 to 550 °C": "no growth of Mo5Si3, with solid SiO2 favoured", "575 °C": "self-limited growth, off the film's composition, with solid SiO2 favoured", "600 °C": "no growth of Mo5Si3, with solid SiO2 favoured", "625 °C": "no growth of Mo5Si3", "650 °C": "etching"}, "°C": [100, 150, 200, 250, 300, 350, 400], "Mo in a cycle": [0, 0, 0, 0, 0, 0, 0.0071], "Si in a cycle": [0, 0, 0, 0, 0.0076, 0.042, 0.014], "Mo from the precursor alone": [0, 0.0092, 0, 0, 0, 0, 0], "still_changing_in_the_last_cycle": "150 and 400 to 425 °C", "earlier_cycles_that_did_grow_where_the_last_doesn't,_if_ten_or_more": {"175 °C": 15}, "at_400_°C_where_the_cycles_give_no_growth": {"left_on_each_nm2": {"O*": 20, "SiO*": 2.5, "Si*": 1.6, "Cl*": 0.55}, "most_limiting_step": "The face is still slowly filling with O, of which the doses remove less than they bring."}}, "r²SCAN+rVV10": {"outcomes": {"50 to 650 °C": "no growth of Mo5Si3, with solid SiO2 favoured"}, "°C": [100, 150, 200, 250, 300, 350, 400], "Mo in a cycle": [0, 0, 0, 0, 0, 0, 0], "Si in a cycle": [0, 0, 0, 0, 0, 0.01, 0.065], "Mo from the precursor alone": [0, 0, 0, 0, 0, 0, 0], "still_changing_in_the_last_cycle": "175 and 425 °C", "earlier_cycles_that_did_grow_where_the_last_doesn't,_if_ten_or_more": {"200 °C": 11}, "at_400_°C_where_the_cycles_give_no_growth": {"left_on_each_nm2": {"O*": 20, "Cl*": 2.8}}}, "optB88-vdW": {"outcomes": {"50 to 550 °C": "no growth of Mo5Si3, with solid SiO2 favoured", "575 °C": "self-limited growth, off the film's composition, with solid SiO2 favoured", "600 to 650 °C": "no growth of Mo5Si3"}, "°C": [100, 150, 200, 250, 300, 350, 400], "Mo in a cycle": [0, 0, 0, 0, 0, 0, 0], "Si in a cycle": [0, 0, 0, 0, 0.0056, 0.027, 0.017], "Mo from the precursor alone": [0, 0.023, 0, 0, 0, 0, 0], "still_changing_in_the_last_cycle": "150, 350 and 400 °C", "earlier_cycles_that_did_grow_where_the_last_doesn't,_if_ten_or_more": {"175 °C": 14}, "at_400_°C_where_the_cycles_give_no_growth": {"left_on_each_nm2": {"O*": 20, "Cl*": 1.9, "SiO*": 0.8, "Si*": 0.57}, "most_limiting_step": "The face is still slowly filling with O, of which the doses remove less than they bring."}}, "RPBE": {"outcomes": {"50 to 500 °C": "no growth of Mo5Si3, with solid SiO2 favoured", "525 °C": "no growth of Mo5Si3", "550 to 650 °C": "etching"}, "°C": [100, 150, 200, 250, 300, 350, 400], "Mo in a cycle": [0, 0, 0, 0, 0, 0, -0.0053], "Si in a cycle": [0, 0, 0, 0, 0, 0, -0.0073], "Mo from the precursor alone": [0, 0, 0, 0, 0, 0, -0.005], "still_changing_in_the_last_cycle": "450 °C", "at_400_°C_where_the_cycles_give_no_growth": {"left_on_each_nm2": {"O*": 9.1}}}, "rev-vdW-DF2, if every adsorbate crowds every other": {"50 to 550 °C": "no growth of Mo5Si3, with solid SiO2 favoured", "575 to 600 °C": "no growth of Mo5Si3, with solid MoO2 favoured", "625 to 650 °C": "no growth of Mo5Si3"}, "rev-vdW-DF2, if a metal atom can join or leave the film with one halogen, as at a kink": {"50 to 550 °C": "no growth of Mo5Si3, with solid SiO2 favoured", "575 °C": "self-limited growth, off the film's composition, with solid SiO2 favoured", "600 °C": "no growth of Mo5Si3, with solid SiO2 favoured", "625 °C": "no growth of Mo5Si3", "650 °C": "etching"}}, "one_simulated_cycle": {"about": "Cycle 10 of rev-vdW-DF2's simulation at 575 °C, on each nm². Only the largest amounts are given.", "doses": [{"dose": "MoO2Br2", "gases_given_off_less_taken_up": {"MoO2Br2(g)": -0.57, "MoOBr3(g)": 0.29, "SiO(g)": 0.12, "MoOBr2(g)": 0.055, "SiBr2(g)": 0.046, "Br(g)": 0.016, "Br2(g)": 0.015}, "left_after_its_purge": {"O*": 20}, "change_in_solids": {"Mo(s)": 0.69, "Mo3Si(s)": -0.15}}, {"dose": "SiCl4", "gases_given_off_less_taken_up": {"SiCl4(g)": -0.88, "SiO(g)": 0.3, "SiCl2(g)": 0.21, "MoO2Cl2(g)": 0.04}, "left_after_its_purge": {"O*": 20, "Cl*": 3.0}, "change_in_solids": {"Mo(s)": -1.0, "Mo3Si(s)": 0.29, "Mo5Si3(s)": 0.026}}, {"dose": "H2", "gases_given_off_less_taken_up": {"HCl(g)": 3.0, "H2(g)": -1.6, "SiO(g)": 0.15, "H2O(g)": 0.13}, "left_after_its_purge": {"O*": 19}, "change_in_solids": {"Mo(s)": 0.36, "Mo3Si(s)": -0.082, "Mo5Si3(s)": -0.023}}]}, "simulated_window_up_to_400_°C": {"rev-vdW-DF2": "none", "r²SCAN+rVV10": "none", "optB88-vdW": "none", "RPBE": "none", "agreement": "No functional has one.", "rev-vdW-DF2, if every adsorbate crowds every other": "none", "rev-vdW-DF2, if a metal atom can join or leave the film with one halogen, as at a kink": "none"}}